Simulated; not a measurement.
{"formula": "Sc2MnRu5Si2", "space_group": "P4/mbm", "property": "Mössbauer parameters", "of": {"nucleus": "99Ru"}, "method": {"name": "r²SCAN", "program": "dft", "known_error": "In our tests its isomer shifts missed 11 measured ones by 0.06 mm/s on average, of a range of 1.9."}, "notes": ["The parameters are for atoms at rest. Velocities are for the γ ray of 89.4 keV. The coupling is eQVzz, for the excited level's tabulated quadrupole moment Q of +231 mb (Stone, IAEA, INDC(NDS)-0833, 2021). A site's number counts its element's sites in the structure's order.", "The hyperfine field rests on the calculated magnetic order, leaves out its orbital and dipolar parts, which can be as large, and isn't given as a value. In our tests on two oxides, with parallel spins, it was 0.9 and 2.9 times the measured one.", "The isomer shift is against Ru metal, from the density at the nucleus by a straight line that is fitted to the measured shifts of 11 sites. Four of those are complex ions, which we calculated in salts of our own choice. We haven't compared this nucleus's calculated couplings with measured ones.", "The gradients are those of the magnetic state, whose order, uneven filling of the orbitals or slight distortion can give a site a gradient or an asymmetry that the structure's symmetry forbids.", "Where the asymmetry is near 1, the signs and Vzz's axis say little.", "A range runs over a site's atoms, which the magnetic state makes differ.", "The remaining notes are on the crystal's structure and ground state.", "r²SCAN can give a metal moments that are too large, or that the real one lacks, and can choose the wrong order."], "caution": "The crystal's structure or ground state is in some doubt; see the notes after the results.", "values": {"sites": {"Ru1": {"isomer_shift_mm_per_s": -0.26, "quadrupole_coupling_mm_per_s": 0.58, "Vzz_1e21_V_per_m2": 7.46, "asymmetry": {"from": 0.05, "to": 0.3}, "Vzz_axis": "along c", "contact_hyperfine_field_T": null}, "Ru2": {"isomer_shift_mm_per_s": {"from": -0.28, "to": -0.26}, "quadrupole_coupling_mm_per_s": {"from": -0.22, "to": 0.19}, "Vzz_1e21_V_per_m2": {"from": -2.89, "to": 2.45}, "asymmetry": {"from": 0.06, "to": 0.88}, "Vzz_axis": "at right angles to c", "contact_hyperfine_field_T": null}}, "mean_isomer_shift_mm_per_s": -0.27}, "structure": {"cell": {"a": 9.644, "c": 3.18}, "sites": [["Sc", "4g", 0.1715, 0.6715, 0], ["Mn", "2a", 0, 0, 0], ["Ru", "2c", 0, 0.5, 0.5], ["Ru", "8j", 0.0675, 0.2038, 0.5], ["Si", "4g", 0.3702, 0.8702, 0]], "relaxed_in": "r²SCAN", "starting_structure": "a calculated one from the Alexandria database"}, "ground_state": {"method": "r²SCAN", "program": "dft", "energy_above_hull_meV_per_atom": 30, "magnetic_order": "antiferromagnetic"}, "notes_on_the_results": {"notes": ["At Ru1 the calculation gives a contact hyperfine field of zero.", "At Ru2 the calculation gives a contact hyperfine field of size 0.0 to 5.2 T.", "By Löwdin's projections, Ru1's d orbitals hold 7.57 electrons, and dxy + dx²−y² − (dxz + dyz)/2 − dz² is +0.13, with z along the axis of Vzz; Ru2's d orbitals hold 7.54 electrons, and dxy + dx²−y² − (dxz + dyz)/2 − dz² is −0.08, with z along the axis of Vzz. These counts move charge from anions to cations, so they compare only between sites with like neighbours, and to about 0.03 electron. A positive imbalance makes Vzz more positive, but uneven p orbitals, which aren't counted, often outweigh it.", "The remaining notes are on the crystal's structure and ground state.", "In its magnetic order, a distortion shifts atoms by up to 0.02 Å, which is averaged out in the structure that is given."]}, "run_times": {"this_property": ["r²SCAN single point with electric field gradients, 2 runs (80 atoms, spin-polarised): 2.6 min (54 k-points) and 5.2 min (96 k-points) on 16 vCPUs (Intel Xeon).", "r²SCAN single point (80 atoms, 72 k-points, spin-polarised): 5.2 min on 16 vCPUs (Intel Xeon).", "Together these used 3.5 vCPU-hours."]}}